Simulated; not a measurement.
{"material": "amorphous TiZnO₃ on GaN", "family": "amorphous insulators on GaN and silicon carbide", "design": {"channel": "GaN", "host": "Ti", "guest": "Zn", "share": 0.5, "nitrogen": 0}, "what": "one cell of amorphous TiZnO₃", "formula": "Ti23Zn23O69", "method": "Quenched from the melt with the learned potential PET-MAD, which also gave the vibrations, and relaxed with its cell in r²SCAN (our DFT code). The gap with vibrations is from one snapshot, so its difference from the gap at rest is noisy. A gap is at Γ. It passes over one filled level for every 20 anions, and up to as many empty ones that are spread over fewer than ten atoms. The optical permittivity is from r²SCAN in VASP.", "check_against_measurements": {"summary": "Barriers for holes were compared with 18 photoemission values from three groups, mostly of simple oxides on GaN. A change of insulator within one group's values was 0.63 eV off, against 1.03 eV for predicting no change, but among the metal oxides alone it was hardly better than predicting no change. Barriers for electrons failed the same check (1.6 eV off, no better than no change), and oxynitrides, the interface's own dipole and the other properties are unchecked.", "properties": {"barrier for holes": {"bar": "missed, with an error in a change of 0.63 eV, where 0.5 was allowed and predicting no change gives 1.03", "least_change_taken_as_resolved": "0.65 eV"}}, "failed": {"barrier for electrons": "an error in a change of 1.63 eV, against a bar of 0.50 and 1.60 for predicting no change"}}, "known_limit": "Against 12 measured cases on GaN and SiC, ten of this method's conduction edges were within about 0.8 eV, as often high as low. MgO's was about 3 eV too low, and that of an oxide of Al and Ti 1.5 eV too high. So a change in the barrier for electrons between insulators was no better than predicting none.", "caveats": ["By our own rule, a cell is partly crystallised if its cations' strongest Bragg peak is over half a perfect crystal's. Glassy ones have 0.15 to 0.4 of it, and some lie between.", "The hybrid's gaps of these glasses can miss those of real films by about 2 eV either way. Silica's is 9.9 eV against a measured 8.9 (Afanas'ev and Stesmans, 2000), and MgO's barriers on GaN are 2.3 eV for holes and 0.1 for electrons, against a measured 1.2 and 2.8 (Supardan and colleagues, 2019)."], "quench_ps": 15.6, "partly_crystallised": false, "density_g_cm3": 4.404, "optical_permittivity_zz": 4.521, "gap_ev": {"r2scan": 3.24, "hse06": 4.536, "dielectric_dependent_pbe0": 5.016, "dielectric_dependent_pbe0_with_vibrations": 4.879}, "cations": {"Ti": {"anions_around": 5.522, "median_bond_angstrom": 1.924}, "Zn": {"anions_around": 4.261, "median_bond_angstrom": 1.981}}, "largest_force_left_ev_angstrom": 0.027, "structure_from_learned_potential": {"lattice_angstrom": [[11.201, 0.0, 0.0], [0.0, 11.201, 0.0], [0.0, 0.0, 11.201]], "sites_fractional": [["Ti", 0.4547, 0.6687, 0.6546], ["O", 0.0406, 0.6034, 0.2804], ["O", 0.9753, 0.1735, 0.6448], ["O", 0.5137, 0.5353, 0.0848], ["O", 0.7902, 0.0326, 0.4649], ["O", 0.2763, 0.5096, 0.3389], ["Ti", 0.2956, 0.2499, 0.2586], ["Ti", 0.3369, 0.9788, 0.7026], ["O", 0.8858, 0.3333, 0.7745], ["Zn", 0.8503, 0.0499, 0.1569], ["O", 0.0983, 0.2479, 0.8673], ["O", 0.6552, 0.2401, 0.7511], ["Zn", 0.5609, 0.1192, 0.1357], ["Zn", 0.0869, 0.6151, 0.111], ["Zn", 0.5101, 0.8726, 0.9538], ["O", 0.7681, 0.7857, 0.6512], ["O", 0.9967, 0.4175, 0.4936], ["Zn", 0.4724, 0.8557, 0.5027], ["O", 0.3299, 0.9288, 0.8932], ["O", 0.2989, 0.1628, 0.9831], ["Ti", 0.8797, 0.6131, 0.2993], ["Ti", 0.8593, 0.374, 0.4042], ["O", 0.3315, 0.7292, 0.5018], ["O", 0.7022, 0.0907, 0.2332], ["Ti", 0.056, 0.3005, 0.7219], ["Ti", 0.7196, 0.164, 0.3796], ["O", 0.3455, 0.0237, 0.5353], ["O", 0.4592, 0.1917, 0.2595], ["O", 0.9076, 0.2087, 0.3538], ["O", 0.7579, 0.1391, 0.9469], ["O", 0.7866, 0.0472, 0.7174], ["O", 0.2777, 0.8733, 0.1624], ["O", 0.1967, 0.0804, 0.6967], ["O", 0.9708, 0.9224, 0.5694], ["Zn", 0.69, 0.5139, 0.0996], ["Zn", 0.9241, 0.3607, 0.1022], ["O", 0.4222, 0.1117, 0.7489], ["O", 0.8713, 0.7622, 0.3768], ["O", 0.9707, 0.194, 0.112], ["Ti", 0.2333, 0.1598, 0.5362], ["Ti", 0.2922, 0.0145, 0.0381], ["O", 0.4099, 0.6821, 0.2659], ["Zn", 0.4015, 0.3213, 0.9936], ["O", 0.0164, 0.4834, 0.007], ["O", 0.8877, 0.7662, 0.8783], ["O", 0.0469, 0.6756, 0.5533], ["Zn", 0.9705, 0.538, 0.6237], ["Ti", 0.6616, 0.2964, 0.912], ["O", 0.5713, 0.8046, 0.1159], ["O", 0.2177, 0.1139, 0.2098], ["Ti", 0.442, 0.838, 0.2072], ["Ti", 0.3681, 0.5386, 0.1754], ["Zn", 0.1585, 0.4388, 0.9251], ["Zn", 0.5575, 0.1339, 0.6454], ["O", 0.7754, 0.3948, 0.003], ["Ti", 1.0, 0.8451, 0.9645], ["O", 0.8413, 0.9186, 0.0443], ["O", 0.5523, 0.2402, 0.0131], ["Zn", 0.5282, 0.3222, 0.3656], ["Ti", 0.1154, 0.8932, 0.2072], ["Ti", 0.7867, 0.9957, 0.8897], ["O", 0.3227, 0.2471, 0.4267], ["Ti", 0.3857, 0.5889, 0.4258], ["O", 0.8018, 0.538, 0.4344], ["O", 0.3467, 0.3675, 0.1533], ["O", 0.7834, 0.2794, 0.5371], ["O", 0.5827, 0.6408, 0.7533], ["O", 0.5746, 0.1744, 0.472], ["O", 0.5461, 0.6881, 0.5134], ["O", 0.0855, 0.4662, 0.7431], ["O", 0.9978, 0.0062, 0.2494], ["O", 0.9693, 0.9896, 0.8641], ["O", 0.4242, 0.8315, 0.6948], ["O", 0.1162, 0.1234, 0.4359], ["O", 0.6905, 0.6477, 0.951], ["O", 0.119, 0.9762, 0.0349], ["Zn", 0.6426, 0.5729, 0.4402], ["O", 0.4218, 0.7116, 0.9242], ["Zn", 0.1094, 0.465, 0.3644], ["Zn", 0.2776, 0.4573, 0.6976], ["Zn", 0.0555, 0.9748, 0.7126], ["O", 0.8429, 0.571, 0.7437], ["O", 0.2517, 0.5761, 0.0802], ["Zn", 0.1989, 0.7245, 0.6071], ["Zn", 0.7365, 0.7805, 0.0779], ["O", 0.7798, 0.6391, 0.1749], ["O", 0.3966, 0.5177, 0.5814], ["O", 0.5928, 0.9626, 0.5871], ["O", 0.8942, 0.4335, 0.2548], ["O", 0.1319, 0.3142, 0.2754], ["O", 0.1956, 0.8576, 0.7196], ["O", 0.2087, 0.2976, 0.6368], ["O", 0.452, 0.9925, 0.0901], ["Ti", 0.0506, 0.1703, 0.2659], ["Ti", 0.7581, 0.7, 0.7869], ["O", 0.1242, 0.8406, 0.3616], ["O", 0.5144, 0.4906, 0.3624], ["Zn", 0.4485, 0.0778, 0.3951], ["O", 0.4809, 0.9172, 0.3411], ["Ti", 0.8107, 0.2228, 0.6824], ["O", 0.2927, 0.6372, 0.7399], ["Ti", 0.2736, 0.7662, 0.8491], ["Ti", 0.7483, 0.9403, 0.5977], ["Zn", 0.2828, 0.2097, 0.8114], ["Ti", 0.0013, 0.8021, 0.4606], ["O", 0.66, 0.8972, 0.8752], ["O", 0.1341, 0.7469, 0.9237], ["O", 0.7032, 0.3213, 0.3304], ["O", 0.0245, 0.7825, 0.124], ["Ti", 0.5409, 0.5899, 0.92], ["Zn", 0.9569, 0.085, 0.4921], ["O", 0.3071, 0.3861, 0.8614], ["Zn", 0.8925, 0.477, 0.8804], ["Zn", 0.0436, 0.1215, 0.9686], ["O", 0.5673, 0.4322, 0.8789]]}, "structure_after_r2scan": {"lattice_angstrom": [[11.209, -0.073, 0.08], [-0.073, 11.19, -0.125], [0.08, -0.125, 11.151]], "sites_fractional": [["Ti", 0.4547, 0.6713, 0.653], ["O", 0.0409, 0.6075, 0.2844], ["O", 0.9764, 0.1749, 0.6438], ["O", 0.5079, 0.5354, 0.0793], ["O", 0.791, 0.033, 0.4663], ["O", 0.2764, 0.51, 0.3363], ["Ti", 0.2966, 0.2493, 0.2596], ["Ti", 0.3328, 0.9799, 0.706], ["O", 0.8828, 0.3304, 0.7804], ["Zn", 0.8505, 0.0493, 0.1592], ["O", 0.0982, 0.2504, 0.8718], ["O", 0.6563, 0.2327, 0.7523], ["Zn", 0.5649, 0.1203, 0.132], ["Zn", 0.083, 0.6181, 0.1128], ["Zn", 0.5178, 0.8687, 0.9548], ["O", 0.769, 0.7834, 0.6479], ["O", 0.9969, 0.4196, 0.4948], ["Zn", 0.467, 0.8603, 0.502], ["O", 0.3274, 0.9317, 0.8902], ["O", 0.3015, 0.1643, 0.9822], ["Ti", 0.8787, 0.6096, 0.3002], ["Ti", 0.8592, 0.3743, 0.4088], ["O", 0.3308, 0.729, 0.5], ["O", 0.7011, 0.0893, 0.2343], ["Ti", 0.0541, 0.3017, 0.7284], ["Ti", 0.7177, 0.1614, 0.3837], ["O", 0.3436, 0.021, 0.5354], ["O", 0.4613, 0.1948, 0.2572], ["O", 0.9093, 0.2083, 0.3557], ["O", 0.7522, 0.1327, 0.9511], ["O", 0.7903, 0.0431, 0.7188], ["O", 0.2789, 0.8752, 0.1597], ["O", 0.1937, 0.0791, 0.6987], ["O", 0.9709, 0.9209, 0.5674], ["Zn", 0.6822, 0.515, 0.0979], ["Zn", 0.9201, 0.3607, 0.1006], ["O", 0.4171, 0.1167, 0.7472], ["O", 0.8689, 0.7604, 0.3788], ["O", 0.9706, 0.1955, 0.1138], ["Ti", 0.2327, 0.157, 0.5378], ["Ti", 0.2943, 0.0171, 0.0383], ["O", 0.4063, 0.6827, 0.2607], ["Zn", 0.4008, 0.3219, 0.9929], ["O", 0.0123, 0.4864, 0.0083], ["O", 0.891, 0.7651, 0.8755], ["O", 0.0468, 0.6733, 0.5518], ["Zn", 0.9701, 0.5387, 0.6285], ["Ti", 0.6625, 0.2958, 0.9118], ["O", 0.5751, 0.8049, 0.1186], ["O", 0.2216, 0.1124, 0.207], ["Ti", 0.4418, 0.8387, 0.2053], ["Ti", 0.362, 0.5389, 0.1704], ["Zn", 0.1624, 0.4515, 0.9298], ["Zn", 0.555, 0.1341, 0.6452], ["O", 0.7736, 0.3949, 0.0056], ["Ti", 0.002, 0.8452, 0.9644], ["O", 0.842, 0.9165, 0.0455], ["O", 0.5514, 0.2446, 0.0145], ["Zn", 0.5322, 0.326, 0.3581], ["Ti", 0.1173, 0.8961, 0.2077], ["Ti", 0.7897, 0.9921, 0.8901], ["O", 0.3242, 0.2431, 0.4288], ["Ti", 0.3878, 0.5904, 0.4223], ["O", 0.8019, 0.5374, 0.4376], ["O", 0.3462, 0.368, 0.1544], ["O", 0.7841, 0.2788, 0.5393], ["O", 0.5813, 0.6408, 0.75], ["O", 0.5731, 0.1732, 0.4722], ["O", 0.5448, 0.6935, 0.5103], ["O", 0.0827, 0.4668, 0.7476], ["O", 0.9986, 0.0087, 0.2485], ["O", 0.9699, 0.9892, 0.8659], ["O", 0.4216, 0.833, 0.6949], ["O", 0.1173, 0.1222, 0.4354], ["O", 0.6892, 0.6455, 0.9503], ["O", 0.1211, 0.976, 0.0326], ["Zn", 0.6445, 0.5777, 0.4416], ["O", 0.4224, 0.7142, 0.9235], ["Zn", 0.1083, 0.4682, 0.3648], ["Zn", 0.2821, 0.4555, 0.696], ["Zn", 0.0541, 0.971, 0.7117], ["O", 0.8394, 0.5697, 0.7447], ["O", 0.2447, 0.5692, 0.0728], ["Zn", 0.1983, 0.7212, 0.6076], ["Zn", 0.74, 0.7775, 0.0835], ["O", 0.7794, 0.6349, 0.1758], ["O", 0.3976, 0.519, 0.5766], ["O", 0.5928, 0.9622, 0.5893], ["O", 0.8988, 0.4314, 0.2585], ["O", 0.1363, 0.3136, 0.2794], ["O", 0.1934, 0.8561, 0.72], ["O", 0.2099, 0.2963, 0.6416], ["O", 0.456, 0.9908, 0.0838], ["Ti", 0.0485, 0.1728, 0.2665], ["Ti", 0.7579, 0.7032, 0.7863], ["O", 0.1238, 0.8429, 0.3601], ["O", 0.5186, 0.4943, 0.3576], ["Zn", 0.4436, 0.0819, 0.3928], ["O", 0.4777, 0.92, 0.3402], ["Ti", 0.8125, 0.219, 0.6828], ["O", 0.2933, 0.6371, 0.7374], ["Ti", 0.275, 0.7679, 0.8493], ["Ti", 0.7476, 0.9374, 0.5968], ["Zn", 0.2793, 0.2144, 0.812], ["Ti", 0.0015, 0.7977, 0.4595], ["O", 0.6685, 0.8833, 0.8707], ["O", 0.1345, 0.7452, 0.9234], ["O", 0.7058, 0.3186, 0.3334], ["O", 0.0244, 0.7845, 0.1244], ["Ti", 0.5406, 0.5884, 0.9144], ["Zn", 0.9587, 0.0811, 0.4903], ["O", 0.3091, 0.3912, 0.8627], ["Zn", 0.8908, 0.4825, 0.8825], ["Zn", 0.0482, 0.1215, 0.9711], ["O", 0.573, 0.431, 0.8742]]}, "run_times": ["r²SCAN and HSE06 on the channel's crystal in our DFT code (4 atoms): 11 s on 16 vCPUs (Intel Xeon).", "melt, quench and vibrations of the glass with PET-MAD, 6 runs (115 atoms): 2,276 to 3,147 s each on 4 vCPUs (AMD EPYC).", "r²SCAN relaxation of the glass in our DFT code, 6 runs (115 atoms): 285 to 706 s each on 16 vCPUs (AMD EPYC, Intel Xeon).", "levels of the glass in our DFT code, once with HSE06 and twice with dielectric-dependent PBE0, 6 runs (115 atoms): 351 to 687 s each on 16 vCPUs (AMD EPYC, Intel Xeon).", "melt and quench of the insulator on the channel with PET-MAD, 10 runs (297 atoms): 748 to 1,887 s each on 16 vCPUs (AMD EPYC, Intel Xeon).", "r²SCAN relaxation of the stack in our DFT code, 10 runs (387 atoms): 408 to 1,286 s each on 16 vCPUs (Intel Xeon)."]}